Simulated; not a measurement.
{"formula": "RuCuSb6", "space_group": "C2/m", "property": "orbital make-up of the electronic states", "method": {"name": "r²SCAN+rVV10, with Löwdin's projections of the states", "program": "our DFT code", "known_error": "In our tests on 61 crystals, our DFT code and VASP agreed within 0.05 eV on a centre and 1 point on a share nine times in ten, but another choice of orbitals often changes a share by 10 to 60% of itself, and typically moves a centre by 0.1 eV, or by 0.3 for an early metal's d and 0.7 for a metal's p."}, "notes": ["Our DFT code projects the states on free atoms' orbitals, made orthogonal by Löwdin's method, and our own script averages over energy, so counts and shares are approximate.", "A shell's centre is the mean energy of the middle 80% of its filled states, over all its element's atoms, and its marks are the means around their 10% and 90% points. Its count includes its share of the bonds, so a formally empty shell has one too.", "Energies are from the Fermi level, and states are counted down to −12 eV, or −17 for Sb 5s and Sb 5p. A shell may have gaps between its marks, so its centre is a mean and needn't be a level. Weight in a distant band can pull a mark far out, and the centre too.", "Densities of states are of both spins, and are converged to about 5%, except beside narrow peaks and in dips. Those at the Fermi level are averaged over about 0.1 eV, so beside a steep edge they take in its tail.", "The rest of the states lies in shells that aren't named, such as most elements' outer s, or in no orbital, as between the atoms. Most metals' empty p shells aren't projected on, so their neighbours' counts and shares take in part of that weight.", "These states are calculated without spin–orbit coupling, which would split Sb 5p."], "structure": {"cell": {"a": 13.131, "b": 9.304, "c": 9.285, "beta": 134.74}, "sites": [["Ru", "4e", 0.25, 0.25, 0], ["Cu", "4f", 0.25, 0.25, 0.5], ["Sb", "4i", 0.1537, 0, 0.3103], ["Sb", "4i", 0.1647, 0, 0.0116], ["Sb", "8j", 0.0028, 0.3447, 0.8437], ["Sb", "8j", 0.1549, 0.1596, 0.6576]], "relaxed_in": "r²SCAN+rVV10", "starting_structure": "a calculated one from the Alexandria database"}, "values": {"filled_shells": {"Ru 4d": {"electrons_per_atom": 7.6, "centre_eV": -2.46, "lower_mark_eV": -5.0, "upper_mark_eV": -1.1}, "Cu 3d": {"electrons_per_atom": 9.7, "centre_eV": -4.02, "lower_mark_eV": -4.8, "upper_mark_eV": -3.2}, "Sb 5s": {"electrons_per_atom": 1.7, "centre_eV": -9.51, "lower_mark_eV": -11.8, "upper_mark_eV": -4.8}, "Sb 5p": {"electrons_per_atom": 3.2, "centre_eV": -3.32, "lower_mark_eV": -7.3, "upper_mark_eV": -1.1}}, "states_at_the_fermi_level_per_eV_per_atom": 0.37, "mean_states_per_eV_per_atom_in_ranges_from_the_fermi_level": {"−1.5 to 0 eV": 0.49, "−0.3 to 0 eV": 0.3, "0 to 0.3 eV": 0.4, "0 to 1.5 eV": 0.4}, "shares_at_the_fermi_level_percent": {"Sb 5p": 59, "Ru 4d": 18, "Sb 5s": 11, "Cu 3d": 8, "the rest": 4}, "states_at_the_fermi_level_per_eV_per_atom_of_its_element": {"Ru 4d": 0.53, "Cu 3d": 0.22, "Sb 5s": 0.054, "Sb 5p": 0.29}}, "ground_state": {"method": "r²SCAN+rVV10", "program": "our DFT code", "energy_above_hull_meV_per_atom": 44, "magnetic_order": "none"}, "notes_on_the_results": {"notes": ["Within 1.5 eV of the Fermi level the density of states, per eV and atom and averaged over about 0.1 eV, is highest (0.94) at the lower end of that range. Within 1.5 eV of the Fermi level it is lowest (0.11) at −0.50 eV."]}, "run_times": {"this_property": ["Our DFT code, r²SCAN+rVV10 single point with density of states (16 atoms, 6×6×6 k-mesh, 10×10×10 k-mesh for the density of states): 93 s on 16 vCPUs (Intel Xeon)."]}}